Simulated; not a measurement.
{"formula": "NaCu2(SeO4)2(OH)2", "space_group": "C2/m", "property": "relaxed structure and formation energy", "method": {"name": "r²SCAN", "program": "dft", "known_error": "On oxides and halides in our tests, it missed measured formation enthalpies by 0.07 eV per atom and volumes by 1% on average. Its competing phases and elements may have used any of our builds. Put on one zero, their energies agreed within 0.13 meV per atom in nine of ten, but about one magnetic run in fifty ended in another state."}, "notes": ["A learned potential took the relaxation's first steps, and DFT finished it. No distortion of lower symmetry was looked for, except any that an order of spins or orbitals brings, so the crystal may be unstable against one.", "The hull is built from a list of measured and predicted phases of these elements, in the same method. Most of those were relaxed by a learned potential and then loosely by DFT, which in a few left the potential's cell as it was.", "In our tests the cohesive energies of 22 transition metals missed by 0.4 eV per atom on average, and a compound carries its elements' errors in proportion.", "A label such as O1 counts that element's sites, in the structure's order.", "Our list of phases has no other structure of this formula, so none was compared.", "r²SCAN can choose the wrong magnetic order, or give one to a crystal that really has none."], "caution": "Some of these results are doubtful; see the notes after them.", "values": {"formation_energy_eV_per_atom": -0.895, "energy_above_hull_meV_per_atom": 26, "cohesive_energy_eV_per_atom": 3.66, "band_gap_eV": 0.47, "gap_is_direct": false, "least_direct_gap_eV": 0.7, "density_g_per_cm3": 4.03, "volume_Å3_per_atom": 11.39, "magnetic_order": "ferromagnetic", "kind_of_order_is_decided_in_this_method": false, "net_moment_μB_per_formula_unit": 1.0, "dimensions_of_bonding": 3, "is_polar": false, "nearest_neighbours_Å": {"H–O": 0.98, "Se–O": 1.61, "Cu–O": 1.86, "Na–O": 2.51}, "neighbours": {"Na": "8 O (4 at 2.51, 2 at 2.70 and 2 at 2.78 Å)", "Cu": "6 O (2 at 1.86, 2 at 1.93 and 2 at 2.41 Å) [CuO₆ octahedron, uneven bonds, angles 81 to 99°]", "H": "1 O at 0.98 Å, facing 1 O at 1.77 Å (O–H···O 178°)", "Se": "4 O (1 at 1.61, 1 at 1.64 and 2 at 1.68 Å) [SeO₄ tetrahedron]", "O1": "1 H at 0.98 Å and 2 Cu at 1.86 Å (Cu–O–Cu 114°)", "O2": "1 Se at 1.61 Å and 1 Na at 2.78 Å", "O3": "1 Se at 1.64 Å, 2 Cu at 2.41 Å and 1 Na at 2.70 Å", "O4": "1 Se at 1.68 Å, 1 Cu at 1.93 Å (Se–O–Cu 123°) and 1 Na at 2.51 Å"}, "shortest_distances_of_other_pairs_Å": {"Cu–Cu": 3.12, "Na–Cu": 3.67}, "lowest_mixture_of_other_formulas": [{"formula": "CuSeO4·H2O", "space_group": "P-1", "share_of_atoms": 0.529, "formation_energy_eV_per_atom": -0.831, "structure_is_from": "the Materials Project"}, {"formula": "Na2Cu(SeO4)2", "space_group": "P-1", "share_of_atoms": 0.382, "formation_energy_eV_per_atom": -1.137, "structure_is_from": "OQMD"}, {"formula": "Cu3O4", "space_group": "P2_1/c", "share_of_atoms": 0.069, "formation_energy_eV_per_atom": -0.668, "structure_is_by_analogy": true}, {"formula": "O2", "space_group": "C2/m", "share_of_atoms": 0.02, "formation_energy_eV_per_atom": -0.028, "structure_is_from": "the Materials Project"}], "energy_above_that_mixture_meV_per_atom": 26}, "structure": {"cell": {"a": 9.378, "b": 6.237, "c": 7.801, "beta": 121.89}, "sites": [["Na", "2a", 0, 0, 0], ["Cu", "4f", 0.25, 0.25, 0.5], ["H", "4i", 0.2112, 0, 0.698], ["Se", "4i", 0.4151, 0, 0.1946], ["O", "4i", 0.1718, 0, 0.5538], ["O", "4i", 0.2759, 0, 0.9558], ["O", "4i", 0.3194, 0, 0.3201], ["O", "8j", 0.0364, 0.2813, 0.2493]], "relaxed_in": "r²SCAN", "before_relaxation": {"source": "a calculated one from the Materials Project", "space_group": "C2/m", "cell": {"a": 9.421, "b": 6.362, "c": 7.926, "beta": 120.96}, "sites": [["Na", "2a", 0, 0, 0], ["Cu", "4f", 0.25, 0.25, 0.5], ["H", "4i", 0.2113, 0, 0.7037], ["Se", "4i", 0.4155, 0, 0.2005], ["O", "4i", 0.176, 0, 0.5617], ["O", "4i", 0.2733, 0, 0.9635], ["O", "4i", 0.3171, 0, 0.3258], ["O", "8j", 0.0357, 0.2793, 0.2521]]}}, "notes_on_the_results": {"notes": ["The formation energy is relative to bcc Na, fcc Cu, H₂ molecules, trigonal Se and O₂ molecules.", "The relaxed crystal is itself among the listed phases, one from the Materials Project, and the Materials Project or the COD lists a sample in its space group.", "The magnetic order is undecided, since an order that lay near or below parallel spins in rougher runs has no final run on this structure.", "A distortion to a lower symmetry strains the crystal by up to 1.2% and shifts atoms by up to 0.06 Å, which is averaged out in the structure that is given. Before that averaging, half of Cu has 6 O (2 at 1.90, 2 at 1.98 and 2 at 2.38 Å) and half has 6 O (2 at 1.82, 2 at 1.88 and 2 at 2.43 Å).", "The band gap is indirect, from the zone-boundary point k = (1, 0, −0.5) to the zone-boundary point k = (0.5, 0.5, −0.5). Both edges of the gap belong to the majority spin. The least direct gap within one spin lies at a point near k = (0.12, 0.63, −0.37). Here k is in the reciprocal axes of the conventional cell.", "Without a U, the gap in r²SCAN of a compound with moments on an open d shell can be several times too narrow."]}, "run_times": {"relaxation_and_ground_state": ["r²SCAN single point, 3 runs (17 atoms): from 13 s (48 k-points, spin-polarised) to 2.0 min (210 k-points, spin-polarised) on 4 vCPUs, summing to 2.4 min.", "r²SCAN single point, 20 runs (spin-polarised): from 9 s (17 atoms, 144 k-points, light settings) to 5.1 min (34 atoms, 288 k-points) on 16 vCPUs, summing to 16 min.", "r²SCAN relaxation, 6 runs (spin-polarised): from 28 s (17 atoms, 192 k-points, 6 steps) to 10 min (34 atoms, 60 k-points, 11 steps) on 16 vCPUs, summing to 19 min.", "r²SCAN single point (17 atoms, 144 k-points, spin-polarised, light settings): 42 s on 16 vCPUs (AMD EPYC).", "r²SCAN single point with band energies (17 atoms, 210 k-points, bands at 368 k-points, spin-polarised): 63 s on 16 vCPUs (Intel Xeon).", "r²SCAN single point with band energies, 2 runs (17 atoms, 210 k-points, spin-polarised): 1.8 min (bands at 30 k-points) and 3.4 min (bands at 96 k-points) on 4 vCPUs (Intel Xeon).", "Together these used 10 vCPU-hours."]}}